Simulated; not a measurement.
{"material": "amorphous Ge₀.₇Zr₀.₃O₂ on GaN", "family": "amorphous insulators on GaN and silicon carbide", "design": {"channel": "GaN", "host": "Ge", "guest": "Zr", "share": 0.3, "nitrogen": 0}, "what": "one periodic stack of amorphous Ge₀.₇Zr₀.₃O₂ and GaN(0001), with two interfaces", "formula": "Ga120Zr12Ge28H18N120O89", "method": "Quenched from the melt with the learned potential PET-MAD, and partly relaxed in r²SCAN with the channel's inner planes held. The barriers use this stack's line-up, HSE06 edges for the channel, and dielectric-dependent PBE0 edges for the vibrating glass. The channel is two mirrored halves, whose backs are capped with hydrogen and face each other across a gap.", "check_against_measurements": {"summary": "Barriers for holes were compared with 18 photoemission values from three groups, mostly of simple oxides on GaN. A change of insulator within one group's values was 0.63 eV off, against 1.03 eV for predicting no change, but among the metal oxides alone it was hardly better than predicting no change. Barriers for electrons failed the same check (1.6 eV off, no better than no change), and oxynitrides, the interface's own dipole and the other properties are unchecked.", "properties": {"barrier for holes": {"bar": "missed, with an error in a change of 0.63 eV, where 0.5 was allowed and predicting no change gives 1.03", "least_change_taken_as_resolved": "0.65 eV"}}, "failed": {"barrier for electrons": "an error in a change of 1.63 eV, against a bar of 0.50 and 1.60 for predicting no change"}}, "known_limit": "Against 12 measured cases on GaN and SiC, ten of this method's conduction edges were within about 0.8 eV, as often high as low. MgO's was about 3 eV too low, and that of an oxide of Al and Ti 1.5 eV too high. So a change in the barrier for electrons between insulators was no better than predicting none.", "caveats": ["By our own rule, a cell is partly crystallised if its cations' strongest Bragg peak is over half a perfect crystal's. Glassy ones have 0.15 to 0.4 of it, and some lie between.", "The hybrid's gaps of these glasses can miss those of real films by about 2 eV either way. Silica's is 9.9 eV against a measured 8.9 (Afanas'ev and Stesmans, 2000), and MgO's barriers on GaN are 2.3 eV for holes and 0.1 for electrons, against a measured 1.2 and 2.8 (Supardan and colleagues, 2019)."], "quench_ps": 13.8, "partly_crystallised": false, "strongest_bragg_peak_of_the_cations": 0.267, "barriers_ev": {"electrons": 1.556, "holes": 1.631}, "r2scan_gap_at_one_k_point_ev": 2.251, "largest_force_left_ev_angstrom": 0.224, "structure_from_learned_potential": {"lattice_angstrom": [[9.567, 5.524, 0.0], [-9.567, 5.524, 0.0], [0.0, 0.0, 48.563]], "sites_fractional": [["Ga", 0.9921, 0.502, 0.578], ["Ga", 0.1648, 0.8331, 0.579], ["Ga", 0.9961, 0.9997, 0.577], ["Ga", 0.1589, 0.3318, 0.5779], ["Ga", 0.3365, 0.6675, 0.5777], ["Ga", 0.3296, 0.1638, 0.5787], ["Ga", 0.4965, 0.4962, 0.5778], ["Ga", 0.665, 0.833, 0.5743], ["Ga", 0.501, 0.9992, 0.5773], ["Ga", 0.664, 0.331, 0.5778], ["Ga", 0.8299, 0.6687, 0.5782], ["Ga", 0.8306, 0.1663, 0.5767], ["N", 0.1648, 0.6652, 0.5662], ["N", 0.3311, 0.9981, 0.5655], ["N", 0.1638, 0.1671, 0.565], ["N", 0.3281, 0.4966, 0.5649], ["N", 0.4985, 0.8325, 0.5628], ["N", 0.4962, 0.3284, 0.5647], ["N", 0.6619, 0.6631, 0.564], ["N", 0.8311, 0.0009, 0.563], ["N", 0.6646, 0.1664, 0.5639], ["N", 0.8284, 0.5018, 0.5646], ["N", 0.9998, 0.8333, 0.5646], ["N", 0.9975, 0.3386, 0.5646], ["Ga", 0.1665, 0.6665, 0.525], ["Ga", 0.333, 0.9998, 0.5249], ["Ga", 0.1666, 0.1669, 0.5247], ["Ga", 0.3327, 0.4995, 0.5247], ["Ga", 0.4996, 0.8334, 0.5235], ["Ga", 0.4994, 0.3323, 0.5247], ["Ga", 0.666, 0.6654, 0.5241], ["Ga", 0.8335, 0.0006, 0.5236], ["Ga", 0.6663, 0.1666, 0.5242], ["Ga", 0.8324, 0.5001, 0.5244], ["Ga", 0.0002, 0.8331, 0.5246], ["Ga", 0.0001, 0.3345, 0.5244], ["N", 0.0, 0.5, 0.5111], ["N", 0.1667, 0.8333, 0.5111], ["N", 0.0, 0.0, 0.5111], ["N", 0.1667, 0.3333, 0.5111], ["N", 0.3333, 0.6667, 0.5111], ["N", 0.3333, 0.1667, 0.5111], ["N", 0.5, 0.5, 0.5111], ["N", 0.6667, 0.8333, 0.5111], ["N", 0.5, 0.0, 0.5111], ["N", 0.6667, 0.3333, 0.5111], ["N", 0.8333, 0.6667, 0.5111], ["N", 0.8333, 0.1667, 0.5111], ["Ga", 0.0, 0.5, 0.4708], ["Ga", 0.1667, 0.8333, 0.4708], ["Ga", 0.0, 0.0, 0.4708], ["Ga", 0.1667, 0.3333, 0.4708], ["Ga", 0.3333, 0.6667, 0.4708], ["Ga", 0.3333, 0.1667, 0.4708], ["Ga", 0.5, 0.5, 0.4708], ["Ga", 0.6667, 0.8333, 0.4708], ["Ga", 0.5, 0.0, 0.4708], ["Ga", 0.6667, 0.3333, 0.4708], ["Ga", 0.8333, 0.6667, 0.4708], ["Ga", 0.8333, 0.1667, 0.4708], ["N", 0.1667, 0.6667, 0.4576], ["N", 0.3333, 1.0, 0.4576], ["N", 0.1667, 0.1667, 0.4576], ["N", 0.3333, 0.5, 0.4576], ["N", 0.5, 0.8333, 0.4576], ["N", 0.5, 0.3333, 0.4576], ["N", 0.6667, 0.6667, 0.4576], ["N", 0.8333, 1.0, 0.4576], ["N", 0.6667, 0.1667, 0.4576], ["N", 0.8333, 0.5, 0.4576], ["N", 0.0, 0.8333, 0.4576], ["N", 1.0, 0.3333, 0.4576], ["Ga", 0.1667, 0.6667, 0.4173], ["Ga", 0.3333, 1.0, 0.4173], ["Ga", 0.1667, 0.1667, 0.4173], ["Ga", 0.3333, 0.5, 0.4173], ["Ga", 0.5, 0.8333, 0.4173], ["Ga", 0.5, 0.3333, 0.4173], ["Ga", 0.6667, 0.6667, 0.4173], ["Ga", 0.8333, 1.0, 0.4173], ["Ga", 0.6667, 0.1667, 0.4173], ["Ga", 0.8333, 0.5, 0.4173], ["Ga", 0.0, 0.8333, 0.4173], ["Ga", 1.0, 0.3333, 0.4173], ["N", 0.0, 0.5, 0.4041], ["N", 0.1667, 0.8333, 0.4041], ["N", 0.0, 0.0, 0.4041], ["N", 0.1667, 0.3333, 0.4041], ["N", 0.3333, 0.6667, 0.4041], ["N", 0.3333, 0.1667, 0.4041], ["N", 0.5, 0.5, 0.4041], ["N", 0.6667, 0.8333, 0.4041], ["N", 0.5, 0.0, 0.4041], ["N", 0.6667, 0.3333, 0.4041], ["N", 0.8333, 0.6667, 0.4041], ["N", 0.8333, 0.1667, 0.4041], ["Ga", 0.0, 0.5, 0.3638], ["Ga", 0.1667, 0.8333, 0.3638], ["Ga", 0.0, 0.0, 0.3638], ["Ga", 0.1667, 0.3333, 0.3638], ["Ga", 0.3333, 0.6667, 0.3638], ["Ga", 0.3333, 0.1667, 0.3638], ["Ga", 0.5, 0.5, 0.3638], ["Ga", 0.6667, 0.8333, 0.3638], ["Ga", 0.5, 0.0, 0.3638], ["Ga", 0.6667, 0.3333, 0.3638], ["Ga", 0.8333, 0.6667, 0.3638], ["Ga", 0.8333, 0.1667, 0.3638], ["N", 0.1667, 0.6667, 0.3507], ["N", 0.3333, 1.0, 0.3507], ["N", 0.1667, 0.1667, 0.3507], ["N", 0.3333, 0.5, 0.3507], ["N", 0.5, 0.8333, 0.3507], ["N", 0.5, 0.3333, 0.3507], ["N", 0.6667, 0.6667, 0.3507], ["N", 0.8333, 1.0, 0.3507], ["N", 0.6667, 0.1667, 0.3507], ["N", 0.8333, 0.5, 0.3507], ["N", 0.0, 0.8333, 0.3507], ["N", 1.0, 0.3333, 0.3507], ["H", 0.3333, 1.0, 0.3296], ["H", 0.1667, 0.1667, 0.3296], ["H", 0.3333, 0.5, 0.3296], ["H", 0.5, 0.8333, 0.3296], ["H", 0.6667, 0.6667, 0.3296], ["H", 0.6667, 0.1667, 0.3296], ["H", 0.8333, 0.5, 0.3296], ["H", 0.0, 0.8333, 0.3296], ["H", 1.0, 0.3333, 0.3296], ["Ga", 0.0005, 0.4982, 0.0015], ["Ga", 0.1728, 0.8404, 0.0024], ["Ga", 0.0028, 0.9996, 0.0006], ["Ga", 0.1681, 0.3304, 0.9998], ["Ga", 0.33, 0.6664, 0.0009], ["Ga", 0.3378, 0.1669, 0.9993], ["Ga", 0.5, 0.4994, 0.001], ["Ga", 0.6721, 0.8298, 0.9999], ["Ga", 0.5032, 0.9968, 0.9995], ["Ga", 0.6678, 0.3368, 0.9998], ["Ga", 0.8385, 0.6698, 0.0002], ["Ga", 0.8348, 0.1646, 0.999], ["N", 0.1653, 0.667, 0.0136], ["N", 0.3437, 0.005, 0.0142], ["N", 0.1704, 0.1654, 0.0134], ["N", 0.3314, 0.5002, 0.0127], ["N", 0.5017, 0.8277, 0.013], ["N", 0.5029, 0.3352, 0.0138], ["N", 0.6695, 0.6625, 0.0139], ["N", 0.8344, 0.9987, 0.0133], ["N", 0.6692, 0.1687, 0.0116], ["N", 0.8358, 0.5008, 0.0133], ["N", 0.0011, 0.8346, 0.0141], ["N", 0.0012, 0.3328, 0.0132], ["Ga", 0.1664, 0.6666, 0.0539], ["Ga", 0.3357, 0.0019, 0.0538], ["Ga", 0.1675, 0.1664, 0.0533], ["Ga", 0.3329, 0.4997, 0.0534], ["Ga", 0.5007, 0.8328, 0.0533], ["Ga", 0.5005, 0.3334, 0.0535], ["Ga", 0.6672, 0.6662, 0.0536], ["Ga", 0.8335, 0.9999, 0.0533], ["Ga", 0.6672, 0.1671, 0.0526], ["Ga", 0.8333, 0.5002, 0.0535], ["Ga", 0.9995, 0.8337, 0.0539], ["Ga", 0.0, 0.3327, 0.0533], ["N", 0.0, 0.5, 0.0667], ["N", 0.1667, 0.8333, 0.0667], ["N", 0.0, 0.0, 0.0667], ["N", 0.1667, 0.3333, 0.0667], ["N", 0.3333, 0.6667, 0.0667], ["N", 0.3333, 0.1667, 0.0667], ["N", 0.5, 0.5, 0.0667], ["N", 0.6667, 0.8333, 0.0667], ["N", 0.5, 0.0, 0.0667], ["N", 0.6667, 0.3333, 0.0667], ["N", 0.8333, 0.6667, 0.0667], ["N", 0.8333, 0.1667, 0.0667], ["Ga", 0.0, 0.5, 0.107], ["Ga", 0.1667, 0.8333, 0.107], ["Ga", 0.0, 0.0, 0.107], ["Ga", 0.1667, 0.3333, 0.107], ["Ga", 0.3333, 0.6667, 0.107], ["Ga", 0.3333, 0.1667, 0.107], ["Ga", 0.5, 0.5, 0.107], ["Ga", 0.6667, 0.8333, 0.107], ["Ga", 0.5, 0.0, 0.107], ["Ga", 0.6667, 0.3333, 0.107], ["Ga", 0.8333, 0.6667, 0.107], ["Ga", 0.8333, 0.1667, 0.107], ["N", 0.1667, 0.6667, 0.1201], ["N", 0.3333, 1.0, 0.1201], ["N", 0.1667, 0.1667, 0.1201], ["N", 0.3333, 0.5, 0.1201], ["N", 0.5, 0.8333, 0.1201], ["N", 0.5, 0.3333, 0.1201], ["N", 0.6667, 0.6667, 0.1201], ["N", 0.8333, 1.0, 0.1201], ["N", 0.6667, 0.1667, 0.1201], ["N", 0.8333, 0.5, 0.1201], ["N", 0.0, 0.8333, 0.1201], ["N", 1.0, 0.3333, 0.1201], ["Ga", 0.1667, 0.6667, 0.1604], ["Ga", 0.3333, 1.0, 0.1604], ["Ga", 0.1667, 0.1667, 0.1604], ["Ga", 0.3333, 0.5, 0.1604], ["Ga", 0.5, 0.8333, 0.1604], ["Ga", 0.5, 0.3333, 0.1604], ["Ga", 0.6667, 0.6667, 0.1604], ["Ga", 0.8333, 1.0, 0.1604], ["Ga", 0.6667, 0.1667, 0.1604], ["Ga", 0.8333, 0.5, 0.1604], ["Ga", 0.0, 0.8333, 0.1604], ["Ga", 1.0, 0.3333, 0.1604], ["N", 0.0, 0.5, 0.1736], ["N", 0.1667, 0.8333, 0.1736], ["N", 0.0, 0.0, 0.1736], ["N", 0.1667, 0.3333, 0.1736], ["N", 0.3333, 0.6667, 0.1736], ["N", 0.3333, 0.1667, 0.1736], ["N", 0.5, 0.5, 0.1736], ["N", 0.6667, 0.8333, 0.1736], ["N", 0.5, 0.0, 0.1736], ["N", 0.6667, 0.3333, 0.1736], ["N", 0.8333, 0.6667, 0.1736], ["N", 0.8333, 0.1667, 0.1736], ["Ga", 0.0, 0.5, 0.2139], ["Ga", 0.1667, 0.8333, 0.2139], ["Ga", 0.0, 0.0, 0.2139], ["Ga", 0.1667, 0.3333, 0.2139], ["Ga", 0.3333, 0.6667, 0.2139], ["Ga", 0.3333, 0.1667, 0.2139], ["Ga", 0.5, 0.5, 0.2139], ["Ga", 0.6667, 0.8333, 0.2139], ["Ga", 0.5, 0.0, 0.2139], ["Ga", 0.6667, 0.3333, 0.2139], ["Ga", 0.8333, 0.6667, 0.2139], ["Ga", 0.8333, 0.1667, 0.2139], ["N", 0.1667, 0.6667, 0.2271], ["N", 0.3333, 1.0, 0.2271], ["N", 0.1667, 0.1667, 0.2271], ["N", 0.3333, 0.5, 0.2271], ["N", 0.5, 0.8333, 0.2271], ["N", 0.5, 0.3333, 0.2271], ["N", 0.6667, 0.6667, 0.2271], ["N", 0.8333, 1.0, 0.2271], ["N", 0.6667, 0.1667, 0.2271], ["N", 0.8333, 0.5, 0.2271], ["N", 0.0, 0.8333, 0.2271], ["N", 1.0, 0.3333, 0.2271], ["H", 0.3333, 1.0, 0.2481], ["H", 0.1667, 0.1667, 0.2481], ["H", 0.3333, 0.5, 0.2481], ["H", 0.5, 0.8333, 0.2481], ["H", 0.6667, 0.6667, 0.2481], ["H", 0.6667, 0.1667, 0.2481], ["H", 0.8333, 0.5, 0.2481], ["H", 0.0, 0.8333, 0.2481], ["H", 1.0, 0.3333, 0.2481], ["O", 0.9921, 0.7897, 0.8034], ["Zr", 0.711, 0.9959, 0.6869], ["Ge", 0.7955, 0.3964, 0.6395], ["O", 0.8055, 0.8255, 0.6644], ["Ge", 0.515, 0.8374, 0.6277], ["Ge", 0.1458, 0.5986, 0.9382], ["O", 0.4995, 0.8215, 0.7788], ["O", 0.779, 0.0797, 0.7678], ["O", 0.2239, 0.6581, 0.7587], ["Ge", 0.4268, 0.8648, 0.8784], ["Zr", 0.1865, 0.3396, 0.8981], ["O", 0.0372, 0.0711, 0.8039], ["O", 0.8541, 0.1543, 0.9619], ["O", 0.9643, 0.9933, 0.6141], ["O", 0.6091, 0.9381, 0.8781], ["O", 0.1693, 0.1244, 0.8615], ["O", 0.6139, 0.2135, 0.7938], ["O", 0.8991, 0.0986, 0.6614], ["O", 0.4928, 0.5085, 0.963], ["Ge", 0.6022, 0.6621, 0.9431], ["Ge", 0.0172, 0.9572, 0.8815], ["O", 0.6391, 0.5624, 0.9201], ["Zr", 0.2177, 0.557, 0.8404], ["Ge", 0.0762, 0.6814, 0.6384], ["O", 0.3778, 0.2091, 0.9632], ["O", 0.3525, 0.9842, 0.6602], ["O", 0.7201, 0.4257, 0.6682], ["O", 0.8609, 0.8829, 0.7614], ["O", 0.3145, 0.0361, 0.7148], ["O", 0.3479, 0.6942, 0.8662], ["Zr", 0.3245, 0.3742, 0.6403], ["O", 0.1017, 0.7463, 0.7217], ["O", 0.9046, 0.3487, 0.6568], ["O", 0.7761, 0.5352, 0.8523], ["Ge", 0.0012, 0.9237, 0.7834], ["O", 0.0116, 0.9218, 0.7085], ["Ge", 0.3552, 0.3191, 0.734], ["O", 0.0949, 0.7078, 0.924], ["O", 0.5347, 0.9705, 0.9634], ["O", 0.6875, 0.3828, 0.9614], ["Ge", 0.5962, 0.1938, 0.8308], ["O", 0.1608, 0.829, 0.6177], ["O", 0.3896, 0.2333, 0.7615], ["O", 0.1186, 0.3286, 0.6675], ["Ge", 0.4502, 0.8331, 0.9414], ["O", 0.0054, 0.8131, 0.8624], ["O", 0.0387, 0.5709, 0.8408], ["Ge", 0.148, 0.92, 0.7281], ["O", 0.3807, 0.8712, 0.9134], ["O", 0.519, 0.9836, 0.6141], ["O", 0.1925, 0.2225, 0.7194], ["O", 0.8521, 0.4796, 0.7969], ["O", 0.5027, 0.1955, 0.9106], ["O", 0.3642, 0.4469, 0.7584], ["O", 0.1639, 0.0077, 0.9057], ["Zr", 0.0681, 0.8682, 0.9376], ["Zr", 0.6449, 0.9806, 0.7988], ["O", 0.0144, 0.0101, 0.9617], ["Ge", 0.7181, 0.8846, 0.8612], ["O", 0.1449, 0.9691, 0.7613], ["O", 0.8259, 0.6942, 0.6156], ["O", 0.7092, 0.8021, 0.9642], ["Ge", 0.9691, 0.2494, 0.6393], ["Ge", 0.692, 0.385, 0.7795], ["O", 0.4896, 0.3928, 0.71], ["O", 0.6675, 0.3257, 0.6152], ["O", 0.9562, 0.5328, 0.6176], ["Ge", 0.0042, 0.16, 0.9497], ["O", 0.6767, 0.7179, 0.8712], ["O", 0.0247, 0.1721, 0.9142], ["O", 0.7744, 0.2887, 0.8414], ["Ge", 0.2105, 0.5164, 0.6747], ["O", 0.8444, 0.1935, 0.6133], ["Ge", 0.2269, 0.6928, 0.7241], ["O", 0.3103, 0.3068, 0.8155], ["Ge", 0.9141, 0.78, 0.6839], ["Ge", 0.8126, 0.9893, 0.7427], ["O", 0.7147, 0.8991, 0.8254], ["Ge", 0.4101, 0.367, 0.7853], ["Zr", 0.6875, 0.4534, 0.7072], ["O", 0.671, 0.8347, 0.6136], ["O", 0.9925, 0.4988, 0.9609], ["Zr", 0.7918, 0.6402, 0.8859], ["O", 0.1938, 0.8887, 0.9669], ["O", 0.4888, 0.2315, 0.8503], ["O", 0.1523, 0.3108, 0.9624], ["O", 0.2435, 0.0151, 0.8196], ["O", 0.473, 0.464, 0.6145], ["O", 0.5471, 0.0191, 0.8292], ["O", 0.5947, 0.0889, 0.695], ["Ge", 0.859, 0.4682, 0.833], ["O", 0.7965, 0.6561, 0.7069], ["O", 0.3279, 0.9397, 0.8663], ["Zr", 0.1375, 0.8183, 0.8309], ["O", 0.9812, 0.6894, 0.6661], ["O", 0.3776, 0.6837, 0.6146], ["O", 0.3039, 0.1557, 0.6168], ["O", 0.5089, 0.7287, 0.926], ["O", 0.7189, 0.3958, 0.7443], ["O", 0.1742, 0.5313, 0.7088], ["Zr", 0.3617, 0.1324, 0.8821], ["Ge", 0.8281, 0.8426, 0.6282], ["O", 0.6708, 0.885, 0.7209], ["O", 0.1851, 0.6314, 0.6544], ["O", 0.8833, 0.676, 0.9621], ["O", 0.3096, 0.5494, 0.8054], ["O", 0.0854, 0.9767, 0.6609], ["O", 0.8942, 0.0032, 0.8701], ["O", 0.3528, 0.3158, 0.9041], ["O", 0.3746, 0.8201, 0.7068], ["O", 0.2616, 0.7507, 0.8138], ["O", 0.3701, 0.5343, 0.6656], ["Ge", 0.844, 0.5157, 0.9457], ["O", 0.5896, 0.4551, 0.7928], ["Zr", 0.4943, 0.334, 0.935], ["Ge", 0.4138, 0.9856, 0.6939], ["Ge", 0.1882, 0.1358, 0.8245], ["O", 0.1383, 0.3223, 0.6172], ["O", 0.2985, 0.6897, 0.9611], ["O", 0.5631, 0.8636, 0.6618], ["Zr", 0.0754, 0.1286, 0.6872], ["Ge", 0.332, 0.6944, 0.7868], ["O", 0.1784, 0.4954, 0.9171], ["Ge", 0.256, 0.0591, 0.6476], ["O", 0.9056, 0.824, 0.9088], ["O", 0.907, 0.0956, 0.7137], ["O", 0.2894, 0.2154, 0.6666], ["O", 0.8335, 0.5038, 0.9109], ["O", 0.1628, 0.383, 0.8605]]}, "structure_after_r2scan": {"lattice_angstrom": [[9.567, 5.524, 0.0], [-9.567, 5.524, 0.0], [0.0, 0.0, 48.563]], "sites_fractional": [["Ga", 0.9938, 0.5056, 0.5783], ["Ga", 0.1666, 0.8367, 0.5784], ["Ga", 0.9975, 0.0023, 0.5764], ["Ga", 0.1595, 0.3338, 0.5778], ["Ga", 0.3376, 0.6682, 0.5773], ["Ga", 0.3305, 0.1663, 0.5789], ["Ga", 0.4976, 0.4982, 0.5778], ["Ga", 0.6663, 0.8352, 0.574], ["Ga", 0.5011, 0.0004, 0.5775], ["Ga", 0.6656, 0.334, 0.5787], ["Ga", 0.8314, 0.6714, 0.5784], ["Ga", 0.8322, 0.1689, 0.5772], ["N", 0.1665, 0.6677, 0.5662], ["N", 0.3331, 0.0016, 0.5653], ["N", 0.1653, 0.1698, 0.5649], ["N", 0.3292, 0.4976, 0.5646], ["N", 0.4994, 0.8343, 0.5628], ["N", 0.4978, 0.3305, 0.565], ["N", 0.6633, 0.6651, 0.564], ["N", 0.8319, 0.0038, 0.5628], ["N", 0.6654, 0.1688, 0.5645], ["N", 0.8297, 0.5041, 0.5649], ["N", 0.0005, 0.8353, 0.5643], ["N", 0.998, 0.341, 0.5647], ["Ga", 0.1666, 0.6667, 0.525], ["Ga", 0.3334, 0.0005, 0.5248], ["Ga", 0.167, 0.1674, 0.5246], ["Ga", 0.3328, 0.4995, 0.5246], ["Ga", 0.4997, 0.8337, 0.5235], ["Ga", 0.4998, 0.3325, 0.5249], ["Ga", 0.6663, 0.6656, 0.5241], ["Ga", 0.8335, 0.0011, 0.5235], ["Ga", 0.6664, 0.167, 0.5246], ["Ga", 0.8325, 0.5004, 0.5246], ["Ga", 0.0, 0.8333, 0.5244], ["Ga", 0.0001, 0.3348, 0.5245], ["N", 0.0, 0.5, 0.5111], ["N", 0.1667, 0.8333, 0.5111], ["N", 0.0, 0.0, 0.5111], ["N", 0.1667, 0.3333, 0.5111], ["N", 0.3333, 0.6667, 0.5111], ["N", 0.3333, 0.1667, 0.5111], ["N", 0.5, 0.5, 0.5111], ["N", 0.6667, 0.8333, 0.5111], ["N", 0.5, 0.0, 0.5111], ["N", 0.6667, 0.3333, 0.5111], ["N", 0.8333, 0.6667, 0.5111], ["N", 0.8333, 0.1667, 0.5111], ["Ga", 0.0, 0.5, 0.4708], ["Ga", 0.1667, 0.8333, 0.4708], ["Ga", 0.0, 0.0, 0.4708], ["Ga", 0.1667, 0.3333, 0.4708], ["Ga", 0.3333, 0.6667, 0.4708], ["Ga", 0.3333, 0.1667, 0.4708], ["Ga", 0.5, 0.5, 0.4708], ["Ga", 0.6667, 0.8333, 0.4708], ["Ga", 0.5, 0.0, 0.4708], ["Ga", 0.6667, 0.3333, 0.4708], ["Ga", 0.8333, 0.6667, 0.4708], ["Ga", 0.8333, 0.1667, 0.4708], ["N", 0.1667, 0.6667, 0.4576], ["N", 0.3333, 1.0, 0.4576], ["N", 0.1667, 0.1667, 0.4576], ["N", 0.3333, 0.5, 0.4576], ["N", 0.5, 0.8333, 0.4576], ["N", 0.5, 0.3333, 0.4576], ["N", 0.6667, 0.6667, 0.4576], ["N", 0.8333, 1.0, 0.4576], ["N", 0.6667, 0.1667, 0.4576], ["N", 0.8333, 0.5, 0.4576], ["N", 0.0, 0.8333, 0.4576], ["N", 1.0, 0.3333, 0.4576], ["Ga", 0.1667, 0.6667, 0.4173], ["Ga", 0.3333, 1.0, 0.4173], ["Ga", 0.1667, 0.1667, 0.4173], ["Ga", 0.3333, 0.5, 0.4173], ["Ga", 0.5, 0.8333, 0.4173], ["Ga", 0.5, 0.3333, 0.4173], ["Ga", 0.6667, 0.6667, 0.4173], ["Ga", 0.8333, 1.0, 0.4173], ["Ga", 0.6667, 0.1667, 0.4173], ["Ga", 0.8333, 0.5, 0.4173], ["Ga", 0.0, 0.8333, 0.4173], ["Ga", 1.0, 0.3333, 0.4173], ["N", 0.0, 0.5, 0.4041], ["N", 0.1667, 0.8333, 0.4041], ["N", 0.0, 0.0, 0.4041], ["N", 0.1667, 0.3333, 0.4041], ["N", 0.3333, 0.6667, 0.4041], ["N", 0.3333, 0.1667, 0.4041], ["N", 0.5, 0.5, 0.4041], ["N", 0.6667, 0.8333, 0.4041], ["N", 0.5, 0.0, 0.4041], ["N", 0.6667, 0.3333, 0.4041], ["N", 0.8333, 0.6667, 0.4041], ["N", 0.8333, 0.1667, 0.4041], ["Ga", 0.0, 0.5, 0.3638], ["Ga", 0.1667, 0.8333, 0.3638], ["Ga", 0.0, 0.0, 0.3638], ["Ga", 0.1667, 0.3333, 0.3638], ["Ga", 0.3333, 0.6667, 0.3638], ["Ga", 0.3333, 0.1667, 0.3638], ["Ga", 0.5, 0.5, 0.3638], ["Ga", 0.6667, 0.8333, 0.3638], ["Ga", 0.5, 0.0, 0.3638], ["Ga", 0.6667, 0.3333, 0.3638], ["Ga", 0.8333, 0.6667, 0.3638], ["Ga", 0.8333, 0.1667, 0.3638], ["N", 0.1667, 0.6667, 0.3507], ["N", 0.3333, 1.0, 0.3507], ["N", 0.1667, 0.1667, 0.3507], ["N", 0.3333, 0.5, 0.3507], ["N", 0.5, 0.8333, 0.3507], ["N", 0.5, 0.3333, 0.3507], ["N", 0.6667, 0.6667, 0.3507], ["N", 0.8333, 1.0, 0.3507], ["N", 0.6667, 0.1667, 0.3507], ["N", 0.8333, 0.5, 0.3507], ["N", 0.0, 0.8333, 0.3507], ["N", 1.0, 0.3333, 0.3507], ["H", 0.3333, 1.0, 0.3296], ["H", 0.1667, 0.1667, 0.3296], ["H", 0.3333, 0.5, 0.3296], ["H", 0.5, 0.8333, 0.3296], ["H", 0.6667, 0.6667, 0.3296], ["H", 0.6667, 0.1667, 0.3296], ["H", 0.8333, 0.5, 0.3296], ["H", 0.0, 0.8333, 0.3296], ["H", 1.0, 0.3333, 0.3296], ["Ga", 0.0005, 0.4964, 0.0015], ["Ga", 0.1727, 0.839, 0.0017], ["Ga", 0.0028, 0.9982, 0.9998], ["Ga", 0.1672, 0.3286, 0.0], ["Ga", 0.3294, 0.6647, 0.0008], ["Ga", 0.3368, 0.1663, 0.9996], ["Ga", 0.499, 0.4988, 0.0016], ["Ga", 0.672, 0.8289, 1.0], ["Ga", 0.503, 0.9959, 0.9997], ["Ga", 0.6672, 0.3356, 0.0002], ["Ga", 0.8391, 0.669, 0.9999], ["Ga", 0.8352, 0.1632, 0.9986], ["N", 0.1651, 0.666, 0.0133], ["N", 0.3424, 0.0034, 0.014], ["N", 0.1691, 0.1634, 0.0135], ["N", 0.3302, 0.4991, 0.0131], ["N", 0.5012, 0.8263, 0.0129], ["N", 0.5024, 0.3345, 0.0139], ["N", 0.6703, 0.6619, 0.0139], ["N", 0.835, 0.9973, 0.0131], ["N", 0.6695, 0.1675, 0.0116], ["N", 0.8363, 0.5002, 0.0132], ["N", 0.002, 0.8339, 0.0136], ["N", 0.0004, 0.3313, 0.0133], ["Ga", 0.1663, 0.6666, 0.0538], ["Ga", 0.3353, 0.0015, 0.0536], ["Ga", 0.1671, 0.1659, 0.0533], ["Ga", 0.3324, 0.4997, 0.0535], ["Ga", 0.5005, 0.8324, 0.0533], ["Ga", 0.5002, 0.3332, 0.0536], ["Ga", 0.6675, 0.6662, 0.0536], ["Ga", 0.8338, 0.9998, 0.0532], ["Ga", 0.6673, 0.1669, 0.0527], ["Ga", 0.8334, 0.5003, 0.0535], ["Ga", 0.9997, 0.8338, 0.0536], ["Ga", 0.9999, 0.3325, 0.0534], ["N", 0.0, 0.5, 0.0667], ["N", 0.1667, 0.8333, 0.0667], ["N", 0.0, 0.0, 0.0667], ["N", 0.1667, 0.3333, 0.0667], ["N", 0.3333, 0.6667, 0.0667], ["N", 0.3333, 0.1667, 0.0667], ["N", 0.5, 0.5, 0.0667], ["N", 0.6667, 0.8333, 0.0667], ["N", 0.5, 0.0, 0.0667], ["N", 0.6667, 0.3333, 0.0667], ["N", 0.8333, 0.6667, 0.0667], ["N", 0.8333, 0.1667, 0.0667], ["Ga", 0.0, 0.5, 0.107], ["Ga", 0.1667, 0.8333, 0.107], ["Ga", 0.0, 0.0, 0.107], ["Ga", 0.1667, 0.3333, 0.107], ["Ga", 0.3333, 0.6667, 0.107], ["Ga", 0.3333, 0.1667, 0.107], ["Ga", 0.5, 0.5, 0.107], ["Ga", 0.6667, 0.8333, 0.107], ["Ga", 0.5, 0.0, 0.107], ["Ga", 0.6667, 0.3333, 0.107], ["Ga", 0.8333, 0.6667, 0.107], ["Ga", 0.8333, 0.1667, 0.107], ["N", 0.1667, 0.6667, 0.1201], ["N", 0.3333, 1.0, 0.1201], ["N", 0.1667, 0.1667, 0.1201], ["N", 0.3333, 0.5, 0.1201], ["N", 0.5, 0.8333, 0.1201], ["N", 0.5, 0.3333, 0.1201], ["N", 0.6667, 0.6667, 0.1201], ["N", 0.8333, 1.0, 0.1201], ["N", 0.6667, 0.1667, 0.1201], ["N", 0.8333, 0.5, 0.1201], ["N", 0.0, 0.8333, 0.1201], ["N", 1.0, 0.3333, 0.1201], ["Ga", 0.1667, 0.6667, 0.1604], ["Ga", 0.3333, 1.0, 0.1604], ["Ga", 0.1667, 0.1667, 0.1604], ["Ga", 0.3333, 0.5, 0.1604], ["Ga", 0.5, 0.8333, 0.1604], ["Ga", 0.5, 0.3333, 0.1604], ["Ga", 0.6667, 0.6667, 0.1604], ["Ga", 0.8333, 1.0, 0.1604], ["Ga", 0.6667, 0.1667, 0.1604], ["Ga", 0.8333, 0.5, 0.1604], ["Ga", 0.0, 0.8333, 0.1604], ["Ga", 1.0, 0.3333, 0.1604], ["N", 0.0, 0.5, 0.1736], ["N", 0.1667, 0.8333, 0.1736], ["N", 0.0, 0.0, 0.1736], ["N", 0.1667, 0.3333, 0.1736], ["N", 0.3333, 0.6667, 0.1736], ["N", 0.3333, 0.1667, 0.1736], ["N", 0.5, 0.5, 0.1736], ["N", 0.6667, 0.8333, 0.1736], ["N", 0.5, 0.0, 0.1736], ["N", 0.6667, 0.3333, 0.1736], ["N", 0.8333, 0.6667, 0.1736], ["N", 0.8333, 0.1667, 0.1736], ["Ga", 0.0, 0.5, 0.2139], ["Ga", 0.1667, 0.8333, 0.2139], ["Ga", 0.0, 0.0, 0.2139], ["Ga", 0.1667, 0.3333, 0.2139], ["Ga", 0.3333, 0.6667, 0.2139], ["Ga", 0.3333, 0.1667, 0.2139], ["Ga", 0.5, 0.5, 0.2139], ["Ga", 0.6667, 0.8333, 0.2139], ["Ga", 0.5, 0.0, 0.2139], ["Ga", 0.6667, 0.3333, 0.2139], ["Ga", 0.8333, 0.6667, 0.2139], ["Ga", 0.8333, 0.1667, 0.2139], ["N", 0.1667, 0.6667, 0.2271], ["N", 0.3333, 1.0, 0.2271], ["N", 0.1667, 0.1667, 0.2271], ["N", 0.3333, 0.5, 0.2271], ["N", 0.5, 0.8333, 0.2271], ["N", 0.5, 0.3333, 0.2271], ["N", 0.6667, 0.6667, 0.2271], ["N", 0.8333, 1.0, 0.2271], ["N", 0.6667, 0.1667, 0.2271], ["N", 0.8333, 0.5, 0.2271], ["N", 0.0, 0.8333, 0.2271], ["N", 1.0, 0.3333, 0.2271], ["H", 0.3333, 1.0, 0.2481], ["H", 0.1667, 0.1667, 0.2481], ["H", 0.3333, 0.5, 0.2481], ["H", 0.5, 0.8333, 0.2481], ["H", 0.6667, 0.6667, 0.2481], ["H", 0.6667, 0.1667, 0.2481], ["H", 0.8333, 0.5, 0.2481], ["H", 0.0, 0.8333, 0.2481], ["H", 1.0, 0.3333, 0.2481], ["O", 0.0522, 0.8279, 0.7973], ["Zr", 0.7238, 0.992, 0.6853], ["Ge", 0.7955, 0.4198, 0.6411], ["O", 0.8184, 0.8484, 0.6641], ["Ge", 0.5145, 0.8349, 0.6277], ["Ge", 0.143, 0.5877, 0.9374], ["O", 0.5272, 0.8289, 0.7764], ["O", 0.7929, 0.0868, 0.7688], ["O", 0.238, 0.6996, 0.7589], ["Ge", 0.4379, 0.8734, 0.8791], ["Zr", 0.1833, 0.3318, 0.8945], ["O", 0.0593, 0.0927, 0.8049], ["O", 0.8556, 0.1502, 0.9617], ["O", 0.9655, 0.0023, 0.6131], ["O", 0.6196, 0.9507, 0.8771], ["O", 0.1859, 0.152, 0.8619], ["O", 0.5892, 0.2916, 0.7933], ["O", 0.9166, 0.1236, 0.6628], ["O", 0.4826, 0.5059, 0.9638], ["Ge", 0.5892, 0.6582, 0.9438], ["Ge", 0.0355, 0.9599, 0.8785], ["O", 0.6289, 0.5572, 0.9217], ["Zr", 0.2302, 0.5749, 0.8391], ["Ge", 0.084, 0.6972, 0.6377], ["O", 0.3704, 0.2031, 0.9633], ["O", 0.3584, 0.0038, 0.6611], ["O", 0.7249, 0.4599, 0.6693], ["O", 0.889, 0.9036, 0.7612], ["O", 0.3626, 0.0774, 0.7161], ["O", 0.3512, 0.7018, 0.8673], ["Zr", 0.3268, 0.3943, 0.6402], ["O", 0.1278, 0.7947, 0.722], ["O", 0.8988, 0.3616, 0.6569], ["O", 0.8, 0.5667, 0.8527], ["Ge", 0.038, 0.96, 0.7815], ["O", 0.0623, 0.981, 0.7076], ["Ge", 0.3713, 0.4216, 0.7334], ["O", 0.0954, 0.6996, 0.9231], ["O", 0.5297, 0.9692, 0.9635], ["O", 0.6833, 0.382, 0.962], ["Ge", 0.6126, 0.2376, 0.8257], ["O", 0.1683, 0.8417, 0.6166], ["O", 0.3823, 0.327, 0.7616], ["O", 0.1231, 0.3594, 0.6665], ["Ge", 0.4433, 0.8324, 0.9415], ["O", 0.0626, 0.8577, 0.8551], ["O", 0.0596, 0.599, 0.8351], ["Ge", 0.1913, 0.9729, 0.7281], ["O", 0.3829, 0.8791, 0.9132], ["O", 0.5127, 0.9787, 0.6143], ["O", 0.2154, 0.3141, 0.7165], ["O", 0.8498, 0.5444, 0.7952], ["O", 0.5028, 0.1987, 0.9112], ["O", 0.3759, 0.5481, 0.7578], ["O", 0.1727, 0.0106, 0.9046], ["Zr", 0.0757, 0.867, 0.936], ["Zr", 0.6625, 0.9818, 0.7991], ["O", 0.0157, 0.0062, 0.9606], ["Ge", 0.7261, 0.8871, 0.8629], ["O", 0.1853, 0.0377, 0.7597], ["O", 0.8297, 0.7027, 0.6158], ["O", 0.7028, 0.7987, 0.964], ["Ge", 0.9705, 0.2683, 0.6395], ["Ge", 0.6833, 0.4617, 0.7798], ["O", 0.5105, 0.4903, 0.7106], ["O", 0.6711, 0.3412, 0.6162], ["O", 0.9612, 0.5462, 0.6178], ["Ge", 0.0072, 0.1595, 0.9492], ["O", 0.6707, 0.7208, 0.8749], ["O", 0.0271, 0.1721, 0.9138], ["O", 0.7953, 0.3288, 0.8332], ["Ge", 0.2213, 0.5437, 0.6747], ["O", 0.8453, 0.1973, 0.6138], ["Ge", 0.2388, 0.7244, 0.7238], ["O", 0.3294, 0.3399, 0.8176], ["Ge", 0.9605, 0.834, 0.6813], ["Ge", 0.8254, 0.9982, 0.7429], ["O", 0.7182, 0.8939, 0.8273], ["Ge", 0.4077, 0.4513, 0.7883], ["Zr", 0.7026, 0.5248, 0.707], ["O", 0.6734, 0.8402, 0.6132], ["O", 0.9899, 0.4926, 0.9608], ["Zr", 0.7738, 0.6268, 0.8883], ["O", 0.1955, 0.8818, 0.9657], ["O", 0.5185, 0.2578, 0.8524], ["O", 0.152, 0.309, 0.9629], ["O", 0.2868, 0.0603, 0.82], ["O", 0.4755, 0.4709, 0.6146], ["O", 0.5751, 0.0673, 0.8203], ["O", 0.6184, 0.0957, 0.6919], ["Ge", 0.8779, 0.5111, 0.829], ["O", 0.8429, 0.7205, 0.7065], ["O", 0.3591, 0.9605, 0.8639], ["Zr", 0.19, 0.8558, 0.826], ["O", 0.996, 0.7091, 0.6662], ["O", 0.383, 0.6784, 0.614], ["O", 0.3066, 0.1649, 0.6167], ["O", 0.5039, 0.73, 0.9257], ["O", 0.7121, 0.4622, 0.7447], ["O", 0.177, 0.5615, 0.7082], ["Zr", 0.3764, 0.1455, 0.8802], ["Ge", 0.8321, 0.8526, 0.6277], ["O", 0.6882, 0.8903, 0.7206], ["O", 0.2017, 0.6552, 0.6525], ["O", 0.8844, 0.6751, 0.9616], ["O", 0.3427, 0.5628, 0.8057], ["O", 0.0847, 0.9829, 0.6585], ["O", 0.905, 0.0013, 0.8704], ["O", 0.3551, 0.322, 0.9039], ["O", 0.3894, 0.8403, 0.7057], ["O", 0.3007, 0.7607, 0.8114], ["O", 0.3781, 0.5528, 0.6663], ["Ge", 0.842, 0.5115, 0.9464], ["O", 0.5918, 0.5457, 0.7915], ["Zr", 0.4865, 0.3313, 0.9356], ["Ge", 0.438, 0.0091, 0.693], ["Ge", 0.2142, 0.1671, 0.8246], ["O", 0.1407, 0.3344, 0.6169], ["O", 0.2953, 0.683, 0.9606], ["O", 0.5666, 0.862, 0.6615], ["Zr", 0.0896, 0.1746, 0.6902], ["Ge", 0.3588, 0.696, 0.7815], ["O", 0.1752, 0.4838, 0.9164], ["Ge", 0.2604, 0.0754, 0.648], ["O", 0.9233, 0.81, 0.9035], ["O", 0.9184, 0.1134, 0.7153], ["O", 0.2853, 0.2294, 0.6667], ["O", 0.8248, 0.4954, 0.9118], ["O", 0.1606, 0.3974, 0.8584]]}, "definitions": "The barrier for holes is the channel's valence edge less the insulator's, and that for electrons is the insulator's conduction edge less the channel's. By our own rule, the glass's valence edge passes over one filled level for every 20 anions, which in oxides usually puts it 0.2 to 0.7 eV under the highest, and with nitrogen can put it further. Its conduction edge passes over up to as many empty levels that are spread over fewer than ten atoms.", "run_times": ["r²SCAN and HSE06 on the channel's crystal (4 atoms): 11 s on 16 vCPUs (Intel Xeon).", "melt, quench and vibrations of the glass with PET-MAD, 6 runs (111 atoms): 2,036 to 2,471 s each on 4 vCPUs (AMD EPYC).", "r²SCAN relaxation of the glass in the DFT code, 6 runs (111 atoms): 193 to 718 s each on 16 vCPUs (AMD EPYC, Intel Xeon).", "levels of the glass in the DFT code, once with HSE06 and twice with dielectric-dependent PBE0, 6 runs (111 atoms): 294 to 1,999 s each on 16 vCPUs (AMD EPYC, Intel Xeon).", "melt and quench of the insulator on the channel with PET-MAD, 10 runs (297 atoms): 1,372 to 2,050 s each on 16 vCPUs (AMD EPYC).", "r²SCAN relaxation of the stack in the DFT code, 10 runs (387 atoms): 404 to 2,737 s each on 16 vCPUs (AMD EPYC, Intel Xeon)."]}